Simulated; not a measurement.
{"formula": "Rb3CuCl5", "space_group": "Ibam", "property": "band gap and magnetic moments under pressure", "method": {"name": "r²SCAN+rVV10, from cells of slightly less and more volume with the shape and atoms relaxed, at 0 K", "program": "dft", "known_error": "In our tests of r²SCAN on nine mostly stiff crystals without moments, the gap's dE/d ln V was on average 1.0 eV from the measured one and its dE/dP 7 meV per GPa, though a soft crystal's error per GPa can be many times that, and those tests say nothing of a magnet's slopes."}, "notes": ["The remaining notes are on the crystal's structure and ground state.", "Without a U, the gap in r²SCAN+rVV10 of a compound with moments on an open d shell can be several times too narrow.", "r²SCAN+rVV10 can choose the wrong magnetic order, or give one to a crystal that really has none."], "caution": "The crystal's structure or ground state is in some doubt; see the notes after the results.", "structure": {"cell": {"a": 8.484, "b": 8.733, "c": 14.273}, "sites": [["Rb", "4a", 0, 0, 0.25], ["Rb", "8j", 0.1649, 0.3407, 0], ["Cu", "4b", 0.5, 0, 0.25], ["Cl", "4c", 0, 0, 0], ["Cl", "16k", 0.1254, 0.3432, 0.3484]], "relaxed_in": "r²SCAN+rVV10", "starting_structure": "a calculated one from the Alexandria database"}, "values": {"gap_slope_with_pressure_meV_per_GPa": -89.0, "gap_slope_with_log_volume_eV": 1.47, "least_direct_gap_slope_with_log_volume_eV": 1.42, "log_moment_slope_with_log_volume": 0.03, "hydrostatic_bulk_modulus_GPa": 16.5}, "ground_state": {"method": "r²SCAN+rVV10", "program": "dft", "energy_above_hull_meV_per_atom": 23, "band_gap_eV": 0.66, "magnetic_order": "ferromagnetic", "kind_of_order_is_decided_in_this_method": false}, "notes_on_the_results": {"notes": ["With 2% less and more volume (steps of 0.02 in ln V), and the shape and atoms relaxed, in the same magnetic order, the pressure changes by +0.35 and −0.31 GPa, which is a bulk modulus of 16.5 GPa. Each 1% of volume changes a by 0.44%, b by 0.36% and c by 0.20%.", "The r²SCAN+rVV10 gap changes by −29 meV when squeezed and by +30 meV when stretched, so dE/d ln V is 1.47 eV and dE/dP is −89.0 meV per GPa.", "The least direct gap changes by −28 meV when squeezed and by +29 meV when stretched, so its dE/d ln V is 1.42 eV and its dE/dP is −86.0 meV per GPa.", "The integral of the spin density's size, which is 0.12 μB per atom, changes by −0.05% when squeezed and by +0.05% when stretched, so d ln m/d ln V is 0.03. The net moment doesn't change.", "The remaining notes are on the crystal's structure and ground state.", "The crystal's relaxation began in space group I4/mcm with 18 atoms in the primitive cell, and didn't keep that symmetry.", "The magnetic order is undecided, since the lowest states are too close to rank with confidence.", "The gap depends on the order: in r²SCAN+rVV10 and on the same k-points, another state, with opposed spins and no net moment, has a gap that is 0.06 eV wider."]}, "run_times": {"this_property": ["r²SCAN+rVV10 relaxation in a fixed cell, 6 runs (18 atoms, 72 k-points, spin-polarised): from 16 s (1 step) to 72 s (5 steps) on 16 vCPUs, summing to 3.5 min.", "r²SCAN+rVV10 single point with band energies, 3 runs (18 atoms, 72 k-points, bands at 24 k-points, spin-polarised): 16 to 20 s each on 16 vCPUs (Intel Xeon), summing to 52 s.", "Together these used 69 vCPU-minutes."]}}